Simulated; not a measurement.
{"formula": "SrCa3Ge2", "space_group": "Pmc2_1", "property": "spin–orbit splittings at the band edges", "method": {"name": "r²SCAN with spin–orbit coupling", "program": "dft", "known_error": "In our tests on 11 semiconductors with no atom heavier than tellurium, r²SCAN's split-off energies were typically 5% under the measured ones (in Carrier and Wei, arXiv:cond-mat/0403409), while its gaps are usually too narrow, and its spin splittings have had only one test against measurement (Sakano et al., arXiv:1205.3005)."}, "notes": ["The bands, and so the gap, were made self-consistent with spin–orbit coupling, with no atom moved.", "Coordinates of k are in the reciprocal axes of the conventional cell."], "structure": {"cell": {"a": 4.894, "b": 9.051, "c": 7.909}, "sites": [["Sr", "2a", 0, 0.071, 0], ["Ca", "2a", 0, 0.33, 0.3693], ["Ca", "2b", 0.5, 0.1798, 0.6684], ["Ca", "2b", 0.5, 0.4262, 0.0429], ["Ge", "2a", 0, 0.3563, 0.7557], ["Ge", "2b", 0.5, 0.1489, 0.2795]], "relaxed_in": "r²SCAN", "starting_structure": "a calculated one from the Alexandria database"}, "values": {"r²SCAN_gap_without_the_coupling_eV": 0.7, "r²SCAN_gap_with_the_coupling_eV": 0.69, "valence_top_at": "near k = (0.02, 0, 0)", "conduction_bottom_at": "Γ", "valence_spin_splitting_meV": 6, "valence_spin_splitting_coefficient_α_eV_Å": 0.14, "conduction_spin_splitting_meV": 0, "conduction_spin_splitting_coefficient_α_eV_Å": "under 0.05"}, "ground_state": {"method": "r²SCAN", "program": "dft", "energy_above_hull_meV_per_atom": 6, "magnetic_order": "none"}, "notes_on_the_results": {"notes": ["Without the coupling, neither edge is a threefold level that lies clear of the other bands, so no split-off energy is given.", "Spins at the valence edge: the band's two branches lie 6.1 meV apart. The edge lies 0.027 Å⁻¹ from Γ, where time reversal makes them meet, and 2.8 meV higher than the band there. Near Γ they part by 2αk, with a linear coefficient α of 0.14 eV Å along [1 0 0] and next to nothing across it. The spins keep mostly to one axis, along [0 1 0]. Their component along it makes up 97% of their squared length, with each direction of k weighted by its splitting squared. Rashba's pattern makes up 34% of the spins' squared length, with the same weights.", "Spins at the conduction edge: the band's two branches lie within 1 meV of each other. Near Γ they have no splitting that is linear in k, or one with a coefficient under 0.05 eV Å. The fit gives about 0.022, which is too small to be resolved here.", "The remaining notes are on the crystal's structure and ground state.", "At its size, the gap in r²SCAN is typically 20 to 40% too narrow, by our tests, and can be under half the real one."]}, "run_times": {"this_property": ["r²SCAN+SOC single point with band energies (12 atoms, 54 k-points, with a search for the band edges over many further k-points): 89 s on 16 vCPUs (AMD EPYC)."]}}